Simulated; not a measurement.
{"formula": "KTiO(AsO4)", "space_group": "Pna2_1", "property": "the electronic and static permittivities, Born charges and optical vibrations at Γ", "method": {"name": "the dielectric response, starting from the crystal as relaxed in revPBE", "program": "our DFT code", "run_in": "revPBE", "as_run": ["Our DFT code calculated the response to a field and the vibrations at Γ by perturbation theory in revPBE, for the relaxed crystal. The k-mesh may be coarse for the vibrations. It wasn't refined further, since a small error in their forces would change the static permittivity by under 4%."], "by_quantity": ["birefringence: revPBE, of the electrons alone, at long wavelengths; in size", "refractive index: revPBE, of the electrons alone, at long wavelengths"], "in_general": "Perturbation theory gives the electronic permittivity and, except in most magnets, the Born charges. Where it can't take the ground state's functional, another stands in. Harmonic vibrations give the ions' part. Against measurements, r²SCAN's electronic permittivity was typically 5% off (HSE06's 2%), at worst 31% high or 66% low, and the top frequency 3%. Across 120 crystals, r²SCAN's static permittivity was typically 4% off below 20, and 21% above. Our DFT code gives the electrons' response and force constants. A repeat uses VASP. Our own scripts take slopes where runs give only forces or Berry phases, impose symmetry and sum rules, find the modes, and apply Gonze and Lee's formulas."}, "notes": ["Our DFT code calculated the response to a field and the vibrations at Γ by perturbation theory in revPBE, for the relaxed crystal. The k-mesh may be coarse for the vibrations. It wasn't refined further, since a small error in their forces would change the static permittivity by under 4%."], "values": {"electronic_permittivity": 3.62, "static_permittivity": 18.2, "refractive_index": 1.904, "birefringence": 0.088, "lowest_optical_vibration_at_Γ_in_cm⁻¹": 40, "highest_vibration_at_Γ_without_the_longitudinal_shift_in_cm⁻¹": 882, "highest_vibration_at_Γ_with_the_longitudinal_shift_in_cm⁻¹": 884}, "structure": {"cell": {"a": 13.466, "b": 6.739, "c": 11.021}, "sites": [["K", "4a", 0.1075, 0.2039, 0], ["K", "4a", 0.1234, 0.7805, 0.2557], ["Ti", "4a", 0.1286, 0.5064, 0.5671], ["Ti", "4a", 0.247, 0.7703, 0.8181], ["As", "4a", 0.001, 0.3334, 0.3077], ["As", "4a", 0.1808, 0.0084, 0.5571], ["O", "4a", 0.0098, 0.5352, 0.6737], ["O", "4a", 0.0138, 0.5011, 0.4207], ["O", "4a", 0.1002, 0.8201, 0.8311], ["O", "4a", 0.1048, 0.1872, 0.2864], ["O", "4a", 0.1071, 0.2084, 0.5871], ["O", "4a", 0.1096, 0.8064, 0.5211], ["O", "4a", 0.2183, 0.5588, 0.6771], ["O", "4a", 0.2195, 0.4516, 0.4289], ["O", "4a", 0.2413, 0.5431, 0.9338], ["O", "4a", 0.2418, 0.4662, 0.1784]], "relaxed_in": "revPBE", "starting_structure": "a measured one from the Crystallography Open Database"}, "notes_on_the_results": {"notes": ["Electronic permittivity ε∞, with the ions held: 3.51 along a, 3.51 along b and 3.85 along c, with a mean of 3.62. Well below the gap and above the vibrations, the mean gives a refractive index of 1.904, and the birefringence is 0.088.", "Born charges in e, as means over directions, with their range over an element's sites: K +1.25 to +1.26, Ti +5.36 to +5.62, As +3.85 to +3.90, O −2.56 to −1.92.", "Static permittivity, with the ions free and the cell held: 16.2 along a, 16.0 along b and 22.4 along c, with a mean of 18.2. Of the 14.6 that the ions add to the mean, 1.52 comes from the vibration at 214 cm⁻¹ (kinetic energy 73% O, 14% Ti and 13% As). The lowest vibration that adds 0.1 or more is at 40 cm⁻¹ (50% O, 22% As and 21% Ti), and adds 0.19. The polar vibrations' mean frequency, weighted by what each adds and taken over inverse squares, is 131 cm⁻¹.", "Optical vibrations at Γ, without the longitudinal shift, run from 40 to 882 cm⁻¹, and number 189. The lowest one's kinetic energy is 50% O, 22% As and 21% Ti, and the highest one's 84% O. With the field that a long polar wave brings, the highest frequency in any direction is 884 cm⁻¹."]}, "run_times": {"this_calculation": ["Our DFT code, revPBE DFPT Γ-point phonons, permittivity and Born charges with their ground state (64 atoms, 8 k-points, further k-points of its own for the field's response): 6.3 min on 16 vCPUs (AMD EPYC)."]}}